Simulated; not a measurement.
{"formula": "TaRuSb", "space_group": "F-43m", "property": "surface energy and band edges", "of": {"face": "(1 1 0)", "termination": "TaRuSb, with TaRuSb at 2.18 Å beneath it as cut"}, "method": {"name": "r²SCAN on a slab, with HSE06 for the band edges that are marked so", "program": "dft", "known_error": "In our tests on ten faces, ionisation energies were on average 0.4 eV off in HSE06 and 0.8 in r²SCAN, and up to 1.1 and 1.7 too low (MgO), and seven faces' affinities 0.3 and 0.4 eV off on average, and up to 0.9 and 1.2; the surface energy is untested."}, "notes": ["The band edges are the crystal's own, and leave out the face's states in the gap.", "The cut breaks 14.9 Ta–Sb (3.08 Å), 7.5 Ru–Sb (2.66 Å) and 7.5 Ta–Ru (2.66 Å) bonds per nm², for the two new faces together.", "The slab is bare and stoichiometric. A learned potential (PET-OMat) chose its cut and starting positions, from which r²SCAN relaxed it, with its middle held. A reconstruction may have been missed.", "The values leave out spin–orbit coupling."], "caution": "The crystal's structure or ground state is in some doubt; see the notes after the results.", "values": {"surface_energy_J_per_m2": 2.04, "ionisation_energy_eV": 4.49, "electron_affinity_eV": 3.63, "ionisation_energy_hse06_eV": 4.64, "electron_affinity_hse06_eV": 3.34, "gap_at_face_eV": 0.22, "filled_surface_states_above_valence_top_eV": 0.16, "empty_surface_states_below_conduction_bottom_eV": 0.48, "tensile_surface_stress_averaged_over_directions_N_per_m": 2.4, "outer_atoms_move_out_from_slab_middle_A": {"Ta": -0.17, "Ru": -0.14, "Sb": 0.23}}, "structure": {"cell": {"a": 6.153}, "sites": [["Ta", "4a", 0, 0, 0], ["Ru", "4c", 0.25, 0.25, 0.25], ["Sb", "4b", 0.5, 0.5, 0.5]], "relaxed_in": "r²SCAN", "starting_structure": "a calculated one from the Materials Project", "slab": {"atoms": 30, "thickness_A": 21.8, "surface_cell": {"a": 4.35, "b": 6.15, "gamma": 90.0}}}, "ground_state": {"method": "r²SCAN", "program": "dft", "energy_above_hull_meV_per_atom": 0, "magnetic_order": "none"}, "notes_on_the_results": {"notes": ["The band edges in HSE06 rest on its gap for the crystal, of 1.30 eV. In our tests on eight semiconductors of Ru or Ir, HSE06's gaps were 0.3 eV wider than measured on average, and r²SCAN's were the nearer in six.", "The remaining notes are on the crystal's structure and ground state.", "Without spin–orbit coupling, a narrow gap in r²SCAN of a compound of Sb, Te, Hg or Tl can be too wide as well as too narrow."]}, "run_times": {"this_property": ["The learned potential PET-OMat, first guess at the structure, which DFT may not use (3 atoms): 7 s on 4 vCPUs (Intel Xeon).", "The learned potential PET-OMat, screening and relaxations of candidate slabs, 3 runs (at most 128 atoms): from 23 s (1 face) to 2.0 min (7 faces) on 16 vCPUs (AMD EPYC), summing to 2.9 min.", "r²SCAN relaxation in a fixed cell, 3 runs (cell with vacuum): from 28 s (12 atoms, 16 k-points, 6 steps) to 84 s (21 atoms, 12 k-points, 5 steps) on 4 vCPUs (Intel Xeon), summing to 2.8 min.", "r²SCAN relaxation in a fixed cell, 4 runs (cell with vacuum): from 12 s (18 atoms, 36 k-points, 5 steps) to 53 s (42 atoms, 36 k-points, 2 steps) on 16 vCPUs (AMD EPYC), summing to 2.2 min.", "r²SCAN relaxation in a fixed cell (30 atoms, 36 k-points, cell with vacuum, 4 steps): 5 s on one H100 GPU.", "r²SCAN single point, 8 runs (cell with vacuum): from 13 s (21 atoms, 35 k-points) to 1.7 min (30 atoms, 81 k-points) on 16 vCPUs, summing to 5.7 min.", "r²SCAN single point, 11 runs: from 6 s (3 atoms, 175 k-points) to 43 s (30 atoms, 16 k-points, cell with vacuum) on 4 vCPUs, summing to 3.7 min.", "r²SCAN single point with band energies (30 atoms, 35 k-points, bands at 26 k-points, cell with vacuum): 53 s on 16 vCPUs (AMD EPYC).", "r²SCAN single point with band energies, 2 runs (3 atoms, bands at 1 k-point): 5 s (6×6×6 k-mesh) and 5 s (5×5×5 k-mesh) on 4 vCPUs (AMD EPYC).", "HSE06 single point with band energies (3 atoms, 6×6×6 k-mesh, bands at 3 k-points): 10 s on 16 vCPUs (Intel Xeon 6975P-C).", "HSE06 single point, 3 runs (cell with vacuum): from 58 s (12 atoms, 25 k-points) to 42 min (30 atoms, 16 k-points) on 16 vCPUs (AMD EPYC), summing to 47 min.", "Together these used 16 vCPU-hours and 5 s of an H100.", "These runs were for 4 cuts of its faces together."]}}